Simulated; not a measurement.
{"material": "amorphous As₃₉Ge₂₄Se₃₇", "family": "selector and phase-change alloys", "design": {"base": "Ge", "second": "Se", "second_percent": 37, "third": "As", "third_percent": 39, "fourth": null, "fourth_percent": 0}, "nominal_atomic_percent": {"As": 39.0, "Ge": 24.0, "Se": 37.0}, "method": "One cell of this glass, which learned potentials quenched from the melt and DFT then relaxed. One cell's values scatter about the glass's. The melts were cooled under a load, which was chosen to bring six trial glasses near their measured densities. So fast a quench leaves more disorder than a real glass has, and the composition may really crystallise or unmix. VASP then calculated the cells in r²SCAN+rVV10 at one k-point, without spin. A cell counts as relaxed if no force is over 0.15 eV/Å. A learned potential proposes how the ions follow a strain or a field, and directions in which it slides are pinned. That can leave one cell's modulus a fifth too high. The moduli are Voigt's averages, an upper bound. Neighbours are counted within 0.4 Å of the sum of their covalent radii but not across four-membered rings, and their means are over the atoms. The mean bond length averages each kind of bond's median. The formation energy is from the elements' crystals and molecules, whose runs had their own cutoff and k-meshes, with no correction. The electrons' responses are plain r²SCAN's. The spectrum is of independent electrons on a finer mesh, with the empty bands raised by HSE06's shift. Tauc's line is fitted where α is 100,000 to 400,000 per cm. The index is at 1550 nm, from that spectrum alone. The index leaves out the defects' absorption, below the Tauc gap or under 0.25 eV in r²SCAN. A nearly gapless cell's index can be a fifth from the others'.", "check_against_measurements": {"summary": "Against measurements on chalcogenide films and glasses, this method's mean error, and its root-mean-square error in a change, were: density 3% low and 4% (32 cases, and 1 with no value); Young's modulus 14% low and 20% (32 cases); index 7% high and 11% (18 cases); dielectric constant κ 4% high and 24% (8 cases, and 2 with no value); Tauc gap 22% low and 29% (27 cases). Over amorphous materials of all sorts, they were 1% high and 2% for 50 bond lengths, and 1% high and 13% for 53 coordination numbers. Between like materials the Tauc gap did no better than predicting no change. There were too few cases to judge dielectric constant κ. No formation energy or thermal conductivity was compared.", "properties": {"density": {"bar": "met", "least_change_taken_as_resolved": "10%"}, "Young's modulus": {"bar": "missed, with an error in a change of 20%, against a bar of 13% and 44% for predicting no change", "least_change_taken_as_resolved": "22%"}, "refractive index": {"bar": "missed, with an error in a change of 11%, against a bar of 3.5% and 22% for predicting no change", "least_change_taken_as_resolved": "13%"}, "mean bond length": {"bar": "missed, with an error in a change of 2.7% among films, against a bar of 2% and 22% for predicting no change", "least_change_taken_as_resolved": "4%"}, "mean coordination number": {"bar": "missed, with an error in a change of 13% (15% among films), against a bar of 10% and 69% for predicting no change", "least_change_taken_as_resolved": "17%"}}, "failed": {"Tauc gap, between like materials": "an error in a change of 29%, against a bar of 9% and 24% for predicting no change"}}, "atoms_in_the_cell": {"As": 38, "Ge": 23, "Se": 36}, "density_g_per_cm3": 4.549, "youngs_modulus_gpa": 24.328, "mean_coordination": 2.866, "mean_bond_length_angstrom": 2.442, "formation_energy_ev_per_atom": -0.052, "static_dielectric_constant": 12.919, "refractive_index": 3.261, "tauc_gap_ev": 1.029, "bulk_modulus_gpa": 17.045, "shear_modulus_gpa": 9.637, "electronic_dielectric_constant": 9.488, "hse06_gap_between_levels_at_gamma_ev": 0.776, "failures": [], "structure_from_the_learned_potential": {"cubic_cell_side_angstrom": 13.891, "positions_angstrom": {"As": [[12.574, 1.507, 6.314], [8.403, 8.216, 0.824], [9.177, 1.783, 7.093], [4.504, 12.826, 1.022], [13.046, 8.227, 2.571], [9.384, 10.747, 11.997], [3.373, 6.924, 7.316], [0.356, 6.411, 9.213], [5.505, 7.331, 11.339], [12.401, 13.499, 11.289], [4.923, 8.658, 0.008], [12.589, 2.309, 8.67], [7.094, 11.289, 13.024], [11.129, 6.955, 6.413], [11.64, 7.04, 11.351], [12.603, 5.257, 5.327], [9.182, 7.969, 3.115], [10.611, 0.78, 8.848], [10.33, 9.544, 0.037], [6.653, 9.965, 1.182], [5.52, 10.719, 11.078], [0.335, 6.888, 4.363], [0.835, 8.695, 6.026], [11.654, 13.239, 7.086], [6.892, 1.504, 8.066], [9.022, 3.405, 10.415], [7.574, 1.346, 10.431], [1.113, 11.741, 3.629], [2.189, 5.218, 3.787], [12.356, 5.03, 10.02], [1.588, 5.143, 7.457], [11.207, 5.361, 3.3], [0.903, 0.861, 5.394], [3.66, 10.445, 12.737], [12.266, 3.356, 2.221], [9.389, 6.723, 10.541], [0.211, 0.797, 9.919], [8.734, 4.05, 8.054]], "Ge": [[4.754, 4.947, 7.711], [10.808, 3.777, 0.279], [1.014, 9.101, 1.22], [6.393, 12.983, 8.333], [3.236, 8.184, 1.735], [13.414, 9.939, 4.323], [10.539, 5.719, 8.467], [2.382, 8.713, 11.535], [13.834, 10.819, 9.627], [6.897, 8.445, 4.16], [6.228, 3.959, 5.845], [9.788, 10.296, 3.503], [13.04, 7.855, 7.612], [13.747, 12.899, 8.317], [3.512, 1.138, 0.46], [3.789, 6.738, 4.917], [0.032, 5.723, 0.388], [8.958, 2.823, 3.044], [0.671, 2.043, 13.449], [5.329, 1.725, 3.198], [12.511, 0.533, 13.659], [6.894, 4.388, 10.999], [7.446, 10.796, 6.456]], "Se": [[0.403, 8.201, 12.951], [11.348, 10.521, 5.274], [6.465, 5.771, 12.872], [5.543, 2.472, 11.177], [8.002, 11.656, 4.313], [0.884, 11.475, 1.226], [9.402, 4.511, 4.638], [3.501, 8.94, 3.952], [10.912, 2.088, 12.583], [4.175, 2.885, 4.902], [13.452, 13.521, 3.795], [3.264, 6.53, 11.298], [5.368, 2.577, 0.984], [1.976, 9.618, 9.346], [13.612, 11.481, 11.867], [4.527, 13.366, 3.326], [11.346, 6.092, 13.619], [6.646, 13.492, 13.883], [5.968, 6.024, 4.232], [0.74, 4.292, 12.501], [7.647, 8.484, 6.53], [8.565, 9.037, 10.474], [1.675, 12.94, 6.795], [2.563, 1.127, 12.208], [2.972, 5.806, 1.609], [5.012, 12.916, 10.343], [5.248, 11.682, 6.707], [6.336, 6.035, 9.282], [7.529, 1.176, 3.865], [10.903, 1.503, 2.863], [3.02, 3.702, 8.805], [8.47, 11.808, 8.367], [10.411, 11.462, 1.502], [11.963, 9.482, 8.984], [8.541, 3.977, 1.015], [1.736, 1.975, 1.75]]}}, "structure_relaxed_by_dft": {"cubic_cell_side_angstrom": 13.902, "positions_angstrom": {"As": [[12.542, 1.473, 6.275], [8.547, 8.276, 0.681], [9.161, 1.835, 7.074], [4.256, 12.83, 1.251], [13.055, 8.088, 2.534], [10.178, 10.284, 11.763], [3.323, 6.864, 7.256], [0.403, 6.283, 9.217], [5.561, 7.533, 11.701], [12.318, 13.414, 11.234], [5.04, 8.89, 0.016], [12.647, 2.3, 8.616], [7.295, 11.62, 12.915], [11.231, 6.932, 6.358], [11.648, 7.087, 11.21], [12.695, 5.21, 5.292], [9.212, 8.029, 3.051], [10.612, 0.852, 8.858], [10.63, 9.508, 0.174], [6.93, 10.182, 0.995], [5.636, 10.819, 11.122], [0.413, 6.827, 4.314], [0.886, 8.625, 5.992], [11.578, 13.258, 7.093], [6.886, 1.508, 8.081], [8.955, 3.536, 10.439], [7.541, 1.423, 10.462], [1.063, 11.651, 3.614], [2.294, 5.208, 3.687], [12.347, 4.965, 9.958], [1.629, 4.992, 7.453], [11.231, 5.33, 3.303], [0.846, 0.778, 5.368], [3.741, 10.618, 12.745], [12.228, 3.333, 2.134], [9.458, 6.661, 10.338], [0.17, 0.728, 9.925], [8.704, 4.078, 8.031]], "Ge": [[4.85, 5.012, 7.808], [10.768, 3.806, 0.204], [0.988, 9.075, 1.172], [6.394, 12.986, 8.362], [3.255, 8.239, 1.676], [13.395, 9.82, 4.295], [10.592, 5.637, 8.34], [2.38, 8.836, 11.624], [13.829, 10.784, 9.647], [6.965, 8.517, 4.195], [6.288, 3.99, 5.935], [9.766, 10.358, 3.482], [13.142, 7.782, 7.622], [13.707, 12.856, 8.29], [3.356, 1.114, 0.585], [3.854, 6.714, 4.863], [13.872, 5.719, 0.245], [8.908, 2.808, 2.984], [0.581, 1.973, 13.371], [5.195, 1.821, 3.285], [12.417, 0.496, 13.582], [6.802, 4.506, 11.001], [7.542, 10.757, 6.571]], "Se": [[0.32, 8.278, 12.898], [11.369, 10.491, 5.256], [6.501, 5.777, 12.999], [5.488, 2.544, 11.151], [8.044, 11.719, 4.442], [0.716, 11.426, 1.221], [9.424, 4.452, 4.63], [3.543, 8.932, 3.92], [10.923, 2.142, 12.488], [4.166, 2.978, 5.077], [13.372, 13.4, 3.83], [3.315, 6.673, 11.532], [5.116, 2.683, 1.095], [1.986, 9.616, 9.396], [13.719, 11.553, 11.879], [4.329, 13.516, 3.548], [11.316, 6.116, 13.538], [6.307, 13.507, 0.138], [6.075, 6.041, 4.299], [0.669, 4.231, 12.4], [7.831, 8.451, 6.554], [8.489, 8.919, 10.93], [1.645, 12.872, 6.763], [2.556, 1.025, 12.288], [3.046, 5.861, 1.494], [4.997, 12.992, 10.336], [5.306, 11.582, 6.786], [6.321, 6.22, 9.365], [7.428, 1.207, 3.825], [10.868, 1.49, 2.78], [3.137, 3.706, 8.88], [8.472, 11.8, 8.524], [10.237, 11.558, 1.475], [11.983, 9.337, 9.057], [8.499, 4.025, 0.992], [1.479, 1.931, 1.74]]}}, "run_times": ["melt and quench on a learned NEP in LAMMPS, and an anneal on PET-MAD-S 1.6, 6 runs (97 to 102 atoms): 843 to 1,295 s each on 4 vCPUs (AMD EPYC, Intel Xeon).", "r²SCAN+rVV10 relaxation in VASP, 6 runs (97 to 102 atoms): 430 to 1,027 s each on 16 vCPUs (AMD EPYC, Intel Xeon).", "r²SCAN response to a field in VASP, 3 runs (97 to 98 atoms): 1,276 to 2,169 s each on 16 vCPUs (AMD EPYC, Intel Xeon).", "r²SCAN+rVV10 force constants in VASP, 3 runs (97 to 98 atoms): 602 to 749 s each on 16 vCPUs (AMD EPYC).", "r²SCAN+rVV10 elastic constants in VASP, 6 runs (97 to 102 atoms): 624 to 915 s each on 16 vCPUs (AMD EPYC, Intel Xeon).", "HSE06 levels in VASP, 4 runs (97 to 102 atoms): 124 to 239 s each on 16 vCPUs (AMD EPYC).", "r²SCAN optical spectrum in VASP, 4 runs (97 to 102 atoms): 379 to 836 s each on 16 vCPUs (AMD EPYC).", "r²SCAN response to a field in VASP, with no result: 61 s on 16 vCPUs (Intel Xeon)."]}